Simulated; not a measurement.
{"formula": "Mn2Co", "space_group": "Imma", "property": "relaxed structure and formation energy", "method": {"name": "r²SCAN", "program": "dft", "known_error": "On magnetic metals in our tests, it missed measured formation enthalpies by 0.08 eV per atom and volumes by 2% on average. Its competing phases and elements may have used one too. Put on one zero, their energies agreed within 0.13 meV per atom in nine of ten, but about one magnetic run in fifty ended in another state."}, "notes": ["A learned potential took the relaxation's first steps, and DFT finished it. No distortion of lower symmetry was looked for, except any that an order of spins or orbitals brings, so the crystal may be unstable against one.", "The hull is built from a list of measured and predicted phases of these elements, in the same method. Most of those were relaxed by a learned potential and then loosely by DFT, which in a few left the potential's cell as it was.", "In our tests the cohesive energies of 22 transition metals missed by 0.4 eV per atom on average, and a compound carries its elements' errors in proportion.", "The states at the Fermi level are averaged over about 0.1 eV.", "A label such as Mn1 counts that element's sites, in the structure's order.", "The formation energy is relative to antiferromagnetic δ-Mn (lower in r²SCAN than its usual form) and ferromagnetic fcc Co (lower in r²SCAN than its usual form).", "r²SCAN puts the magnetic metals Cr, Fe and Co too low in energy beside many of their compounds, so one that has been made can seem unstable, most of all where that element is among its competing phases. In our tests, the formation energies of CoSb, Co₂P, Zr₂Co, HfCo₂, FeGe, FeSi and Cr₃Si lay about 0.1 to 0.2 eV per atom above measured ones, but those of Pt's alloys with Cr or Fe (CrPt₃, FePt, FePt₃ and Fe₃Pt) lay about as far below.", "r²SCAN can give a metal moments that are too large, or that the real one lacks, and can choose the wrong order.", "r²SCAN's large moments on Mn made several metals' volumes over 5% too large in our tests."], "caution": "Some of these results are doubtful; see the notes after them.", "values": {"formation_energy_eV_per_atom": -0.107, "energy_above_hull_meV_per_atom": 120, "cohesive_energy_eV_per_atom": 3.83, "band_gap_eV": 0.0, "states_at_fermi_level_per_eV_per_atom": 0.49, "unenhanced_sommerfeld_coefficient_mJ_per_K2_per_mol_of_atoms": 1.15, "density_g_per_cm3": 7.43, "volume_Å3_per_atom": 12.57, "magnetic_order": "ferrimagnetic", "kind_of_order_is_decided_in_this_method": true, "net_moment_μB_per_formula_unit": 4.96, "dimensions_of_bonding": 3, "is_polar": false, "nearest_neighbours_Å": {"Co–Co": 2.47, "Mn–Co": 2.5, "Mn–Mn": 2.53}, "neighbours": {"Mn1": "6 Co (2 at 2.50 and 4 at 2.54 Å) and 8 Mn at 2.59 to 3.04 Å", "Mn2": "8 Mn at 2.53 to 3.04 Å and 6 Co (4 at 2.54 and 2 at 2.88 Å)", "Mn3": "10 Mn (6 at 2.53, 2 at 2.59 and 2 at 3.04 Å) and 4 Co (2 at 2.83 and 2 at 2.94 Å)", "Mn4": "4 Co (2 at 2.51 and 2 at 2.59 Å) and 10 Mn (4 at 2.53 and 6 at 2.85 to 3.04 Å)", "Co1": "10 Mn at 2.50 to 2.83 Å and 2 Co at 2.93 Å", "Co2": "2 Co at 2.47 Å and 10 Mn at 2.54 to 2.94 Å"}, "lowest_mixture_of_other_formulas": [{"formula": "Mn5Co3", "space_group": "Cmmm", "share_of_atoms": 0.889, "formation_energy_eV_per_atom": -0.164, "structure_is_from": "Alexandria"}, {"formula": "Mn", "share_of_atoms": 0.111}], "energy_above_that_mixture_meV_per_atom": 39}, "structure": {"cell": {"a": 3.036, "b": 4.058, "c": 24.491}, "sites": [["Mn", "4e", 0, 0.25, 0.0379], ["Mn", "4e", 0, 0.25, 0.2063], ["Mn", "4e", 0, 0.25, 0.3765], ["Mn", "4e", 0, 0.25, 0.8753], ["Co", "4e", 0, 0.25, 0.5431], ["Co", "4e", 0, 0.25, 0.7103]], "relaxed_in": "r²SCAN", "before_relaxation": {"source": "a calculated one from the Alexandria database", "space_group": "I4_1/amd", "origin_choice": 2, "cell": {"a": 3.54, "c": 21.44}, "sites": [["Mn", "8e", 0, 0.25, 0.1254], ["Mn", "8e", 0, 0.25, 0.2944], ["Co", "8e", 0, 0.25, 0.7925]]}}, "notes_on_the_results": {"notes": ["The crystal's relaxation moved far from the starting structure.", "The crystal's relaxation began in space group I4_1/amd with 12 atoms in the primitive cell, and didn't keep that symmetry.", "The crystal lies 120 meV per atom above another structure of this formula, one from our own calculations in space group I4/mmm. That structure has a formation energy of −0.227 eV per atom and 12.5 Å³ per atom, and is listed with 3 atoms in its primitive cell. On its own mesh of k-points, that structure's gap is zero in r²SCAN.", "Against the structure on which the magnetic orders were first compared, the lowest one's relaxation strains the crystal by up to 18.9% and shifts atoms by up to 0.09 Å."]}, "run_times": {"relaxation_and_ground_state": ["The learned potential PET-OMat, first guess at the structure, which DFT may not use (12 atoms): 8 s on 4 vCPUs (Intel Xeon).", "r²SCAN single point, 61 runs (spin-polarised): from 16 s (12 atoms, 256 k-points, light settings) to 2.4 min (24 atoms, 128 k-points, light settings) on 4 vCPUs, summing to 46 min.", "r²SCAN relaxation, 15 runs (12 atoms, spin-polarised): from 42 s (256 k-points, 2 steps) to 3.8 min (288 k-points, 6 steps) on 4 vCPUs, summing to 31 min.", "r²SCAN relaxation, 2 runs (spin-polarised, 4 steps): 13 s (12 atoms, 288 k-points) and 40 s (24 atoms, 140 k-points) on 16 vCPUs.", "r²SCAN relaxation (24 atoms, 128 k-points, spin-polarised, 10 steps): 6 s on one H100 GPU.", "r²SCAN single point, 7 runs (12 atoms, 256 k-points, spin-polarised, light settings): 40 s to 7.6 min each on 4 vCPUs, summing to 22 min.", "r²SCAN single point, 7 runs (12 atoms, 256 k-points, spin-polarised, light settings): 40 s to 2.0 min each on one H100 GPU, summing to 9.0 min.", "r²SCAN single point, 9 runs (12 atoms, spin-polarised, light settings): from 1.8 min to 7.5 min (both of those: 256 k-points) on 16 vCPUs, summing to 32 min.", "r²SCAN single point, with its SCF unconverged, 15 runs (12 atoms, spin-polarised, light settings): from 3.7 min to 13 min (both of those: 256 k-points) on 4 vCPUs, summing to 1.7 h.", "r²SCAN single point with band energies (12 atoms, 576 k-points, bands at 275 k-points, spin-polarised): 2.0 min on 4 vCPUs (Intel Xeon 6975P-C).", "Together these used 22 vCPU-hours and 9.1 min of an H100."]}}